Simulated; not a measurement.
{"formula": "KCaPdF6", "space_group": "Imma", "property": "magnetic ordering temperature, exchange couplings and magnons", "method": {"name": "r²SCAN fit to collinear orders' energies, with a classical Monte Carlo", "program": "The DFT code and UppASD 6.0.2", "known_error": "On insulators in our tests, it came within a quarter of the measured ordering temperature for 8 of 17, and was mostly too high."}, "notes": ["These values belong to the calculated collinear order, which may well not be the real one, and another order would have others.", "The couplings are from the energies of collinear orders, with the relaxed crystal held. 14 runs were made, in cells of up to 36 atoms. The k-meshes have 18 to 45 points.", "The magnons are from linear spin-wave theory without anisotropy.", "The Curie–Weiss temperature is much rougher than an ordering temperature, and can have the wrong sign where couplings compete.", "A coupling's neighbours are the number of such pairs that an atom of its first site has, on average.", "With the same couplings, quantum spins S would have mean-field and Curie–Weiss temperatures (S + 1)/S times as large as these classical ones.", "The remaining notes are on the crystal's structure and ground state.", "r²SCAN can choose the wrong magnetic order, or give one to a crystal that really has none."], "caution": "Some of these results are doubtful; see the notes after them.", "values": {"neel_temperature_K": null, "mean_field_temperature_K": 162, "curie_weiss_temperature_K": -168, "model_keeps_the_order": true, "magnon_bandwidth_meV": 82, "fastest_magnon_speed_km_per_s": 47, "slowest_magnon_speed_km_per_s": 1.7, "mean_spins_with_what_they_induce_μB": {"Pd": 1.0}, "chief_couplings": [{"pair": "Pd–Pd", "distance_Å": 3.81, "neighbours": 2, "spins": "opposed", "J_meV": -21.3}, {"pair": "Pd–Pd", "distance_Å": 6.24, "neighbours": 4, "spins": "opposed", "J_meV": -0.01}, {"pair": "Pd–Pd", "distance_Å": 7.31, "neighbours": 4, "spins": "parallel", "J_meV": 0.0}, {"pair": "Pd–Pd", "distance_Å": 7.61, "neighbours": 2, "spins": "parallel", "J_meV": -0.41}]}, "structure": {"cell": {"a": 7.29, "b": 7.611, "c": 10.13}, "sites": [["K", "4e", 0, 0.25, 0.6488], ["Ca", "4c", 0.25, 0.25, 0.25], ["Pd", "4a", 0, 0, 0], ["F", "4e", 0, 0.25, 0.0975], ["F", "4e", 0, 0.25, 0.3742], ["F", "16j", 0.189, 0.0357, 0.8659]], "relaxed_in": "r²SCAN", "starting_structure": "a calculated one from the Alexandria database"}, "ground_state": {"method": "r²SCAN", "program": "dft", "energy_above_hull_meV_per_atom": 62, "magnetic_order": "antiferromagnetic"}, "notes_on_the_results": {"notes": ["They are fitted to E = −Σ J e·e over pairs of unit vectors, so a positive J favours parallel spins. There are 6 couplings, out to 7.6 Å, which take in those of longer bonds. Of the couplings, 2 are too small to tell from none, and taken as none. The fit misses the energies by 0.00 meV per spin, where those energies span 43 meV per spin.", "All of one atom's couplings add up to: Pd +41.8 meV. In such a sum each counts as positive where it favours this order. In the model, parallel spins lie 43 meV per spin above this order, with the structure held.", "In the model this order is stable against every small turn, so no spiral, canting or other order lies lower.", "In a classical Monte Carlo (UppASD) it orders at 9.5 K, against 162 K in mean field. Its couplings of over a twentieth of the strongest join the spins only into chains. The Monte Carlo's figure then rests on what little holds the order together, and on the shape of the sample that was simulated, so it isn't given as a value. Whether and where the real crystal orders would also depend on quantum fluctuations and on the anisotropy, which is left out.", "The remaining notes are on the crystal's structure and ground state.", "Without a U, the gap in r²SCAN of a compound with moments on an open d shell can be several times too narrow."]}, "run_times": {"this_property": ["r²SCAN single point, 2 runs (18 atoms, 45 k-points, spin-polarised): 22 to 26 s each on 4 vCPUs (Intel Xeon).", "r²SCAN single point, 12 runs (36 atoms, spin-polarised): from 11 s (18 k-points) to 23 s (24 k-points) on 16 vCPUs (Intel Xeon), summing to 3.5 min.", "UppASD, classical Heisenberg Monte Carlo temperature scan with the model's ground state and spin waves (2 spins and 12 couplings per cell, supercells of some thousands of spins): 15 s on 16 vCPUs (Intel Xeon).", "Together these used 64 vCPU-minutes."]}}